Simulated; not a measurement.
{"formula": "C30H22Cl2CuN2O12", "space_group": "P-1", "property": "effective masses", "method": {"name": "r²SCAN+rVV10 without spin–orbit coupling or phonons, as the bare bands' conductivity masses, averaged over each edge's carriers at 300 K", "program": "The DFT code and BoltzTraP2 26.3.1"}, "notes": ["A carrier's mass is the harmonic mean over directions.", "The distance to the next band is the least at one k-point, among the states within 0.1 eV of the edge.", "A density-of-states mass is that of one band with both spins which would hold as many carriers.", "The moments are held in their order, which a real crystal may have lost at 300 K. Another order, even of nearly the same energy, can halve or double a heavy mass.", "Values are capped at 50 mₑ. A heavier mass is only rough, and the interpolation's noise can make it far too light.", "Coordinates of k are in the reciprocal axes of the conventional cell.", "The remaining notes are on the crystal's structure and ground state.", "Without a U, the gap in r²SCAN+rVV10 of a compound with moments on an open d shell can be several times too narrow.", "r²SCAN+rVV10 can choose the wrong magnetic order, or give one to a crystal that really has none."], "caution": "Some of these results are doubtful; see the notes after them.", "structure": {"cell": {"a": 5.407, "b": 11.323, "c": 11.721, "alpha": 103.43, "beta": 101.2, "gamma": 96.87}, "sites": [["N", "2i", 0.2514, 0.1554, 0.0728], ["H", "2i", 0.0804, 0.2308, 0.7001], ["H", "2i", 0.1053, 0.6232, 0.563], ["H", "2i", 0.2096, 0.5725, 0.2109], ["H", "2i", 0.1696, 0.2145, 0.0287], ["H", "2i", 0.1965, 0.4962, 0.9432], ["H", "2i", 0.2524, 0.5109, 0.4035], ["H", "2i", 0.2892, 0.9118, 0.4432], ["H", "2i", 0.2947, 0.9727, 0.663], ["H", "2i", 0.4254, 0.149, 0.0515], ["H", "2i", 0.4336, 0.3263, 0.6264], ["H", "2i", 0.4491, 0.3701, 0.0881], ["Cu", "1a", 0, 0, 0], ["C", "2i", 0.0531, 0.5139, 0.2267], ["C", "2i", 0.0607, 0.1461, 0.359], ["C", "2i", 0.0765, 0.4793, 0.3342], ["C", "2i", 0.0692, 0.1159, 0.2341], ["C", "2i", 0.0735, 0.2089, 0.6043], ["C", "2i", 0.1243, 0.596, 0.6465], ["C", "2i", 0.1351, 0.8729, 0.4774], ["C", "2i", 0.14, 0.9062, 0.5987], ["C", "2i", 0.1746, 0.5255, 0.8608], ["C", "2i", 0.2611, 0.2323, 0.441], ["C", "2i", 0.2627, 0.1881, 0.1996], ["C", "2i", 0.2729, 0.262, 0.5642], ["C", "2i", 0.351, 0.64, 0.7362], ["C", "2i", 0.3753, 0.6022, 0.8429], ["C", "2i", 0.4434, 0.2772, 0.2845], ["O", "2i", 0.0475, 0.728, 0.093], ["O", "2i", 0.0883, 0.9705, 0.8435], ["O", "2i", 0.3279, 0.8743, 0.0428], ["O", "2i", 0.3427, 0.8817, 0.2477], ["O", "2i", 0.4483, 0.2939, 0.4029], ["O", "2i", 0.4912, 0.7196, 0.1267], ["Cl", "2i", 0.3043, 0.8002, 0.129]], "relaxed_in": "r²SCAN+rVV10", "starting_structure": "a measured one from the Crystallography Open Database"}, "values": {"electron_mass_mₑ": "over 50", "electron_masses_by_direction_mₑ": {"at 2° from c": "over 50", "at 17° from [110]": "over 50", "at 25° from a": "over 50"}, "electron_density_of_states_mass_mₑ": 14, "effective_density_of_conduction_states_at_300_K_per_cm3": 1.3e+21, "conduction_bottom_at": "zone-boundary point k = (0.5, 0, −0.5)", "distance_to_the_next_conduction_band_of_its_spin_eV": 0.28, "distance_to_the_conduction_bottom_of_the_other_spin_eV": 0.27, "hole_mass_mₑ": "over 50", "hole_masses_by_direction_mₑ": {"at 11° from the normal to the ab plane": "over 50", "at 14° from the normal to the bc plane": "over 50", "at 15° from b": "over 50"}, "hole_density_of_states_mass_mₑ": 13, "effective_density_of_valence_states_at_300_K_per_cm3": 1.2e+21, "valence_top_at": "zone-boundary point k = (0, 0.5, 0)", "distance_to_the_next_valence_band_of_its_spin_eV": 0.44, "distance_to_the_valence_top_of_the_other_spin_eV": 0.08}, "ground_state": {"method": "r²SCAN+rVV10", "program": "dft", "energy_above_hull_meV_per_atom": 462, "magnetic_order": "ferromagnetic", "kind_of_order_is_decided_in_this_method": false}, "notes_on_the_results": {"notes": ["Electrons, whose edge lies at the zone-boundary point k = (0.5, 0, −0.5): 710 mₑ at 2° from c, 9200 at 17° from [110] and 42000 at 25° from a, with a harmonic mean of 1900. Their density-of-states mass, that of one band with both spins which would hold as many carriers as all their valleys do, is 14.1 mₑ. At the edge's own wavevector, the next band of its spin lies 0.42 eV higher. Among the states within 0.1 eV of the edge, that vertical distance falls to about 0.28 eV. The other spin's edge lies about 0.27 eV higher.", "Holes, whose edge lies at the zone-boundary point k = (0, 0.5, 0): 390 mₑ at 11° from the normal to the ab plane, 720 at 14° from the normal to the bc plane and 1500 at 15° from b, with a harmonic mean of 650. Their density-of-states mass, that of one band with both spins which would hold as many carriers as all their valleys do, is 13.0 mₑ. At the edge's own wavevector, the next band of its spin lies 0.58 eV lower. Among the states within 0.1 eV of the edge, that vertical distance falls to about 0.44 eV. The other spin's edge lies about 0.08 eV lower.", "HSE06 puts the conduction bottom at zone-boundary point k = (0.5, −0.5, 0), so the electrons' masses may differ from these.", "HSE06 puts the valence top at zone-boundary point k = (0.5, 0, −0.5), so the holes' masses may differ from these.", "The gap of these bands, 2.00 eV, is well under HSE06's, 3.53, but HSE06 can overstate the gaps of such compounds, so either may be the nearer.", "The remaining notes are on the crystal's structure and ground state.", "The magnetic order is undecided, since the lowest states are too close to rank with confidence."], "on_the_method": {"known_error": "We have no test on magnets or on crystals of molecules or on bands as narrow as its electrons' and holes', whose masses depend strongly on the functional, and whose real carriers often hop as small polarons."}}, "run_times": {"this_property": ["r²SCAN+rVV10 single point with band energies, 5 runs (69 atoms, 72 k-points, spin-polarised): from 34 s (bands at 1 k-point) to 6.0 min (bands at 320 k-points) on 16 vCPUs, summing to 11 min.", "BoltzTraP2, band interpolation and Boltzmann transport (69 atoms, 7 bands, 70 irreducible k-points): 2 s on 4 vCPUs (AMD EPYC).", "Together these used 2.9 vCPU-hours."]}}